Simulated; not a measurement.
{"formula": "Li2InRhO4", "space_group": "P2/m", "property": "orbital make-up of the electronic states", "method": {"name": "r²SCAN, with Löwdin's projections of the states", "program": "our DFT code", "known_error": "In our tests on 61 crystals, our DFT code and VASP agreed within 0.05 eV on a centre and 1 point on a share nine times in ten, but another choice of orbitals often changes a share by 10 to 60% of itself, and typically moves a centre by 0.1 eV, or by 0.3 for an early metal's d and 0.7 for a metal's p."}, "notes": ["Our DFT code projects the states on free atoms' orbitals, made orthogonal by Löwdin's method, and our own script averages over energy, so counts and shares are approximate.", "A shell's centre is the mean energy of the middle 80% of its filled states, over all its element's atoms, and its marks are the means around their 10% and 90% points. Its count includes its share of the bonds, so a formally empty shell has one too.", "What a shell has below the lowest energy that is counted, as in the 2s bands of N, O and F, is left out, so its count can be short.", "Energies are from the valence-band top, and states are counted down to −12 eV, or −17 for In 5s. A shell may have gaps between its marks, so its centre is a mean and needn't be a level. Weight in a distant band can pull a mark far out, and the centre too.", "The shares of the highest filled and the lowest empty state are means over any states that are degenerate with them. Those within 0.3 eV can differ, since a flatter band nearby can outweigh that state.", "The rest of the states lies in shells that aren't named, such as most elements' outer s, or in no orbital, as between the atoms. Most metals' empty p shells aren't projected on, so their neighbours' counts and shares take in part of that weight.", "These states are calculated without spin–orbit coupling, which would split In 5p.", "The remaining notes are on the crystal's structure and ground state.", "The gap of an oxide of Zn, Cd, In or tetravalent Sn in r²SCAN is often half the real one."], "structure": {"cell": {"a": 5.187, "b": 3.117, "c": 5.305, "beta": 109.64}, "sites": [["Li", "1a", 0, 0, 0], ["Li", "1f", 0, 0.5, 0.5], ["In", "1e", 0.5, 0.5, 0], ["Rh", "1g", 0.5, 0, 0.5], ["O", "2m", 0.2581, 0, 0.7463], ["O", "2n", 0.2684, 0.5, 0.2735]], "relaxed_in": "r²SCAN", "starting_structure": "a calculated one from the Alexandria database"}, "values": {"filled_shells": {"In 5s": {"electrons_per_atom": 0.6, "centre_eV": -6.05, "lower_mark_eV": -7.1, "upper_mark_eV": -1.8}, "In 5p": {"electrons_per_atom": 0.7, "centre_eV": -4.92, "lower_mark_eV": -6.1, "upper_mark_eV": -2.8}, "Rh 4d": {"electrons_per_atom": 7.4, "centre_eV": -2.26, "lower_mark_eV": -5.8, "upper_mark_eV": -0.4}, "O 2p": {"electrons_per_atom": 5.0, "centre_eV": -3.82, "lower_mark_eV": -6.0, "upper_mark_eV": -1.6}}, "shares_within_0.3_eV_of_the_valence_band_top_percent": {"Rh 4d": 66, "O 2p": 31, "In 5p": 1, "In 5s": 1, "the rest": 1}, "shares_within_0.3_eV_of_the_conduction_band_bottom_percent": {"Rh 4d": 59, "O 2p": 22, "In 5p": 4, "the rest": 15}, "shares_of_the_highest_filled_state_percent": {"Rh 4d": 64, "O 2p": 34, "In 5p": 1, "the rest": 1}, "shares_of_the_lowest_empty_state_percent": {"Rh 4d": 60, "O 2p": 15, "In 5p": 6, "the rest": 19}}, "ground_state": {"method": "r²SCAN", "program": "our DFT code", "energy_above_hull_meV_per_atom": 24, "magnetic_order": "none"}, "run_times": {"this_property": ["Our DFT code, r²SCAN single point with density of states (8 atoms, 200 k-points, 2,376-point k-mesh for the density of states): 20 s on 16 vCPUs (Intel Xeon)."]}}